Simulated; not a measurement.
{"material": "amorphous SiO₂/largely crystalline HfO₂ with an oxide layer of 50% Po and 50% Y, at 3.6×10¹⁴ cations/cm²", "family": "thinner and thicker dipole layers between amorphous silica and largely crystalline hafnia", "design": {"dopant": "Y", "codopant": "Po", "share": 50, "cations": 4}, "added_cations_1e14_per_cm2": {"Po": 1.81, "Y": 1.81}, "method": "Learned potentials made this structure. NEP89 quenched the two films, and PET-MAD relaxed them, and then, with every mass set to 25 u, melted the middle of the stack at 5000 K, held it at 3200 K for 4.5 ps, cooled it to 1400 K in 9 ps and then to 100 K, and relaxed it. r²SCAN at 500 eV (PAW, Γ point, dipole correction) then relaxed it for up to 12 steps, towards 0.12 eV/Å. Atoms tagged 0 stayed where the potentials put them, and those tagged 2 moved as one body. The undoped stacks' and crystalline oxides' values were calculated beforehand in the DFT code, with the same PAW files. A threshold shift is the vacuum step of a blank, which is the same stack with a layer of HfO₂, less this stack's. The blank's layer has as many cations as this one. What HSE06 adds to the blank is taken from a blank with eight. No cell was tested for whether bonds still join the silica to the hafnia.", "check_against_measurements": "At this dose the method failed its check. With La, Al and Y, mean shifts from the blank were 0.165 V off, where predicting no shift gives 0.166, though the three came out in the measured order. From the stack with no layer, which wasn't the check's zero, they were 0.05 V off. The measured values were interpolated or scaled from other doses, and the other elements and quantities are unchecked at this one. No measured shift was compared for Po. Measured with Y alone, in other stacks: −0.14 V for 0.1 nm of its oxide, and −0.22 V for 0.7 nm (Zheng et al., IEEE Transactions on Electron Devices, 2022).", "limits": "There is no silicon channel, gate metal or fixed charge, and the layer was put at the interface by hand. The potentials have no explicit long-range electrostatics. PET-MAD's energies favour large dipoles more than r²SCAN's do, so it probably exaggerates differences between layers. The slab's free faces can set its gap. The melt's height is fixed by an assumed volume for each oxide, which the added thickness mostly repeats.", "note": "This is one small glass. Its step scatters from glass to glass by 0.6 to 1.2 V, depending on the layer, so only the mean of many is a prediction. A state's shares are as the DFT code divides it among the atoms, and another division would give other shares.", "zero_of_the_shifts": "The blank only adds HfO₂ to HfO₂, which should shift nothing, yet its vacuum step lies 0.21 ± 0.05 V from that of the stack with no layer, for an unknown cause. So the zero of these shifts is unsure by about that much, and those from the blank were mostly more negative than the measured ones.", "threshold_shift_of_all_cells_V": {"mean": -0.517, "standard_error": 0.073, "cells": 127, "mean_from_the_stack_with_no_layer": -0.297}, "r2SCAN": {"vacuum_step_hafnia_less_silica_eV": -0.95, "slab_gap_eV": 2.506, "highest_filled_state_shares": {"O": 0.95, "Si": 0.0, "Hf": 0.05, "Po": 0.0, "Y": 0.0}, "lowest_empty_state_shares": {"O": 0.47, "Si": 0.03, "Hf": 0.0, "Po": 0.49, "Y": 0.01}, "threshold_shift_V": -0.919, "largest_force_left_eV_per_angstrom": 0.282, "dopants": {"Po": {"effective_coordination_number": 3.92, "oxygen_bond_angstrom": 2.131, "share_of_its_oxygens_on_Si": 0.89, "share_of_its_oxygens_on_Hf": 0.22}, "Y": {"effective_coordination_number": 4.8, "oxygen_bond_angstrom": 2.208, "share_of_its_oxygens_on_Si": 0.8, "share_of_its_oxygens_on_Hf": 0.3}}, "Si_O_Si_bridges": 38, "oxygens_on_one_Si": 20, "O_O_bonds": 0}, "structure_from_the_learned_potentials": {"cell_angstrom": [10.5, 10.5, 28.0], "elements": "O O O O Si O O Si Si Si O O Si O O O O Si Si O O O O O Si Si O Si O O O O O Si Si Si O Si Si Si Si O O O O O O Si O O O O O O O O O O Si Si Si O O Si O O Si O O O Si O O O Hf O O Hf O O O Hf O O Hf O Hf Hf O O O O Hf Hf Hf O O O Hf Hf O O O O O O O Hf Hf Hf Hf O O Hf Hf O O O O Hf O O Hf Hf O Hf O Hf O O O Hf O O O O O O Hf O O O O O O Po O O O O O Y Y Po O", "tags": "01001011111001110110111010011010100000000111001001101010000100000110111021211212122221222112111221122222221111111222111112112112121212122222121111111111111", "positions_angstrom": [[6.782, 2.084, 7.393], [9.435, 1.655, 14.562], [2.41, 1.189, 8.191], [6.141, 0.869, 5.154], [10.401, 5.22, 16.422], [6.708, 7.78, 6.422], [6.194, 6.995, 11.981], [0.308, 0.387, 11.189], [9.47, 6.314, 9.027], [6.864, 8.493, 15.327], [0.842, 4.395, 15.394], [4.824, 8.987, 5.275], [7.979, 6.825, 6.84], [4.298, 2.549, 12.362], [5.049, 6.033, 9.699], [7.564, 3.413, 14.278], [10.348, 5.186, 8.076], [2.762, 0.279, 9.522], [10.008, 7.863, 11.531], [9.706, 1.882, 7.796], [2.023, 4.0, 11.821], [6.346, 9.662, 12.394], [8.453, 5.364, 9.869], [5.014, 4.557, 7.591], [7.111, 8.304, 12.406], [10.426, 5.354, 6.46], [1.465, 5.712, 6.008], [8.762, 2.65, 13.429], [2.245, 9.281, 9.136], [2.702, 5.34, 8.286], [7.91, 2.127, 12.101], [10.083, 3.88, 5.904], [9.642, 3.972, 13.014], [9.359, 0.531, 8.63], [7.016, 2.098, 5.781], [4.957, 0.007, 5.882], [5.346, 5.989, 5.332], [6.513, 0.741, 8.251], [1.21, 9.049, 7.914], [5.143, 7.518, 5.942], [9.977, 2.309, 6.25], [2.514, 9.146, 16.173], [1.722, 0.847, 10.628], [10.095, 4.409, 17.782], [9.336, 6.486, 5.965], [7.905, 10.429, 8.269], [4.214, 0.249, 10.12], [2.366, 6.455, 7.159], [0.948, 1.643, 5.915], [8.419, 8.205, 11.472], [6.506, 1.494, 9.739], [7.331, 5.355, 7.029], [10.368, 7.104, 10.12], [8.602, 1.874, 5.441], [3.952, 3.716, 9.992], [1.222, 7.476, 7.704], [6.362, 3.542, 5.38], [3.753, 7.246, 6.805], [2.174, 0.802, 6.595], [5.556, 5.735, 11.21], [5.979, 4.816, 6.31], [10.334, 9.829, 8.189], [5.356, 10.391, 7.48], [4.13, 4.898, 8.907], [1.809, 9.721, 6.566], [6.562, 4.405, 11.341], [3.58, 3.768, 11.634], [3.577, 0.885, 5.774], [9.58, 0.868, 10.192], [3.284, 4.634, 14.496], [0.415, 1.022, 14.082], [8.545, 7.534, 8.16], [7.521, 5.621, 21.02], [0.534, 6.732, 16.682], [2.269, 6.74, 21.316], [0.259, 9.304, 11.497], [7.64, 2.028, 16.838], [9.271, 1.489, 21.318], [6.201, 5.46, 14.866], [7.519, 8.148, 20.828], [4.293, 5.257, 12.102], [4.019, 4.157, 22.416], [4.011, 2.9, 20.833], [5.769, 8.113, 22.779], [2.269, 1.492, 21.318], [7.685, 7.883, 13.947], [5.771, 6.739, 21.311], [4.018, 9.406, 22.414], [2.272, 5.306, 22.846], [2.207, 3.657, 17.618], [0.111, 1.279, 12.503], [0.516, 8.147, 20.83], [7.557, 7.99, 18.601], [0.663, 7.9, 18.606], [3.94, 2.588, 18.47], [5.772, 5.305, 22.84], [0.517, 2.898, 20.835], [4.735, 3.233, 16.384], [6.544, 3.769, 16.077], [5.77, 1.49, 21.316], [9.27, 2.862, 22.788], [2.267, 8.114, 22.786], [5.769, 0.054, 22.843], [2.27, 0.056, 22.844], [4.019, 0.375, 21.024], [7.519, 2.897, 20.832], [9.291, 7.155, 19.116], [8.814, 0.309, 16.791], [1.095, 8.305, 15.287], [0.547, 2.833, 18.606], [2.691, 3.172, 15.709], [3.95, 6.432, 16.66], [5.752, 1.785, 19.123], [0.519, 9.402, 22.415], [7.52, 9.402, 22.413], [9.27, 0.052, 22.844], [2.176, 6.649, 19.156], [9.253, 1.922, 19.201], [5.344, 8.202, 14.872], [7.466, 2.746, 18.752], [1.877, 9.4, 18.926], [7.52, 0.372, 21.026], [4.212, 6.484, 14.783], [1.849, 0.088, 17.409], [9.269, 8.111, 22.782], [4.076, 6.246, 18.567], [7.109, 4.414, 17.824], [7.521, 4.156, 22.413], [1.687, 1.818, 14.607], [9.268, 5.305, 22.842], [5.819, 7.061, 19.165], [0.52, 4.154, 22.419], [4.54, 4.433, 18.747], [5.768, 2.865, 22.784], [2.198, 1.644, 19.204], [0.52, 0.371, 21.025], [0.522, 5.62, 21.026], [2.268, 2.864, 22.79], [9.272, 6.738, 21.313], [4.011, 8.15, 20.83], [8.944, 5.476, 15.619], [4.019, 5.623, 21.025], [7.574, 9.947, 15.493], [10.352, 6.938, 12.822], [3.292, 1.368, 16.897], [7.929, 3.331, 10.286], [2.348, 7.133, 14.192], [0.251, 1.39, 17.185], [7.246, 7.666, 16.67], [0.391, 9.954, 14.408], [7.998, 9.88, 18.294], [1.286, 5.206, 13.344], [5.5, 0.961, 11.622], [8.059, 5.535, 13.787], [10.474, 9.256, 17.033]]}, "structure_after_r2SCAN": {"cell_angstrom": [10.5, 10.5, 28.0], "elements": "O O O O Si O O Si Si Si O O Si O O O O Si Si O O O O O Si Si O Si O O O O O Si Si Si O Si Si Si Si O O O O O O Si O O O O O O O O O O Si Si Si O O Si O O Si O O O Si O O O Hf O O Hf O O O Hf O O Hf O Hf Hf O O O O Hf Hf Hf O O O Hf Hf O O O O O O O Hf Hf Hf Hf O O Hf Hf O O O O Hf O O Hf Hf O Hf O Hf O O O Hf O O O O O O Hf O O O O O O Po O O O O O Y Y Po O", "tags": "01001011111001110110111010011010100000000111001001101010000100000110111021211212122221222112111221122222221111111222111112112112121212122222121111111111111", "positions_angstrom": [[6.782, 2.084, 7.393], [8.996, 1.664, 14.519], [2.41, 1.189, 8.191], [6.141, 0.869, 5.154], [9.821, 5.298, 16.427], [6.708, 7.78, 6.422], [6.128, 6.953, 11.972], [0.225, 0.365, 11.213], [9.409, 6.266, 9.038], [6.299, 8.525, 15.358], [0.223, 4.465, 15.352], [4.824, 8.987, 5.275], [7.979, 6.825, 6.84], [4.03, 2.577, 12.36], [5.009, 6.038, 9.708], [7.185, 3.487, 14.4], [10.348, 5.186, 8.076], [2.696, 0.282, 9.531], [9.773, 7.912, 11.581], [9.706, 1.882, 7.796], [1.818, 4.149, 11.783], [5.977, 9.641, 12.43], [8.39, 5.252, 9.804], [5.014, 4.557, 7.591], [6.856, 8.365, 12.436], [10.426, 5.354, 6.46], [1.465, 5.712, 6.008], [8.217, 2.623, 13.477], [2.213, 9.274, 9.153], [2.702, 5.34, 8.286], [7.417, 1.93, 12.254], [10.083, 3.88, 5.904], [9.04, 3.813, 12.62], [9.359, 0.531, 8.63], [7.016, 2.098, 5.781], [4.957, 0.007, 5.882], [5.346, 5.989, 5.332], [6.513, 0.741, 8.251], [1.21, 9.049, 7.914], [5.143, 7.518, 5.942], [9.977, 2.309, 6.25], [1.848, 9.214, 16.266], [1.639, 0.825, 10.643], [9.432, 4.475, 17.753], [9.336, 6.486, 5.965], [7.905, 10.429, 8.269], [4.147, 0.259, 10.096], [2.366, 6.455, 7.159], [0.948, 1.643, 5.915], [8.219, 8.404, 11.583], [6.476, 1.486, 9.737], [7.331, 5.355, 7.029], [10.168, 7.083, 10.218], [8.602, 1.874, 5.441], [3.849, 3.755, 10.014], [1.222, 7.476, 7.704], [6.362, 3.542, 5.38], [3.753, 7.246, 6.805], [2.174, 0.802, 6.595], [5.432, 5.705, 11.227], [5.979, 4.816, 6.31], [10.334, 9.829, 8.189], [5.356, 10.391, 7.48], [4.13, 4.898, 8.907], [1.809, 9.721, 6.566], [6.448, 4.403, 11.409], [3.373, 3.828, 11.63], [3.577, 0.885, 5.774], [9.524, 0.87, 10.202], [2.737, 4.653, 14.525], [-0.046, 0.976, 14.103], [8.545, 7.534, 8.16], [6.678, 5.734, 21.095], [-0.027, 6.78, 16.759], [1.426, 6.853, 21.392], [0.156, 9.278, 11.505], [6.894, 2.015, 16.911], [8.428, 1.602, 21.393], [5.646, 5.462, 14.879], [6.676, 8.26, 20.903], [4.148, 5.279, 12.117], [3.176, 4.27, 22.492], [3.168, 3.013, 20.909], [4.926, 8.226, 22.855], [1.426, 1.604, 21.393], [7.242, 7.886, 14.039], [4.928, 6.852, 21.387], [3.175, 9.519, 22.49], [1.429, 5.419, 22.922], [1.497, 3.737, 17.673], [-0.044, 1.248, 12.517], [-0.327, 8.26, 20.906], [6.753, 8.042, 18.688], [-0.13, 7.98, 18.684], [3.166, 2.676, 18.628], [4.929, 5.418, 22.916], [-0.326, 3.01, 20.911], [4.077, 3.283, 16.451], [5.907, 3.703, 16.095], [4.927, 1.602, 21.392], [8.427, 2.974, 22.864], [1.424, 8.226, 22.861], [4.926, 0.166, 22.918], [1.427, 0.168, 22.92], [3.176, 0.487, 21.1], [6.676, 3.01, 20.908], [8.484, 7.225, 19.182], [8.14, 0.304, 16.912], [0.521, 8.296, 15.33], [-0.238, 2.905, 18.681], [2.079, 3.224, 15.816], [3.311, 6.489, 16.738], [4.954, 1.834, 19.211], [-0.324, 9.515, 22.49], [6.677, 9.514, 22.489], [8.427, 0.165, 22.92], [1.369, 6.738, 19.227], [8.45, 2.027, 19.262], [4.812, 8.191, 14.839], [6.658, 2.793, 18.826], [1.054, 9.501, 18.995], [6.677, 0.485, 21.102], [3.65, 6.499, 14.878], [1.124, 0.166, 17.469], [8.426, 8.223, 22.858], [3.282, 6.292, 18.661], [6.415, 4.432, 17.797], [6.678, 4.268, 22.488], [1.148, 1.757, 14.806], [8.426, 5.417, 22.918], [4.992, 7.152, 19.226], [-0.323, 4.267, 22.495], [3.844, 4.506, 18.831], [4.925, 2.978, 22.86], [1.383, 1.751, 19.285], [-0.323, 0.484, 21.1], [-0.321, 5.732, 21.102], [1.425, 2.977, 22.865], [8.428, 6.851, 21.388], [3.168, 8.262, 20.906], [8.421, 5.695, 15.628], [3.176, 5.736, 21.101], [6.97, 9.99, 15.512], [9.984, 6.975, 12.888], [2.609, 1.438, 17.059], [7.98, 3.343, 10.618], [1.834, 7.154, 14.258], [-0.506, 1.443, 17.284], [6.598, 7.721, 16.73], [-0.165, 9.908, 14.389], [7.264, 9.923, 18.386], [0.882, 5.237, 13.309], [5.342, 1.035, 11.61], [7.445, 5.631, 13.896], [9.755, 9.302, 17.035]]}, "run_times": ["melt and quench of 2 cells with the learned potential PET-MAD, 64 runs (155 atoms): 2,011 to 4,575 s each on 4 vCPUs (AMD EPYC, Intel Xeon).", "r²SCAN relaxation, 128 runs (155 atoms): 317 to 1,698 s each on 16 vCPUs (AMD EPYC, Intel Xeon).", "HSE06 single point, 4 runs (155 atoms): 602 to 861 s each on 16 vCPUs (AMD EPYC)."]}